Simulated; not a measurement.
{"formula": "VCrAl", "space_group": "C2/m", "property": "magnetic ground state among collinear orders", "method": {"name": "r²SCAN", "program": "dft", "known_error": "On insulators without a U in our tests, it told rightly whether a magnet has a net moment or is an antiferromagnet in 124 of 135, missed measured ordered moments by 0.4 μB on average, and gave an order to 9 of 22 that really have none. Its competing phases and elements may have used any of our builds. Put on one zero, their energies agreed within 0.13 meV per atom in nine of ten, but about one magnetic run in fifty ended in another state."}, "notes": ["The moments are spins alone, and a site's is that within a sphere whose radius is about 0.4 of its atom's shortest bond.", "r²SCAN puts the magnetic metals Cr, Fe and Co too low in energy beside many of their compounds, so one that has been made can seem unstable, most of all where that element is among its competing phases."], "caution": "Some of these results are doubtful; see the notes after them.", "structure": {"cell": {"a": 9.739, "b": 3.14, "c": 5.823, "beta": 107.98}, "sites": [["V", "4i", 0.1625, 0, 0.0731], ["Cr", "4i", 0.4927, 0, 0.7555], ["Al", "4i", 0.1628, 0, 0.592]], "relaxed_in": "r²SCAN", "starting_structure": "a calculated one from the Alexandria database"}, "values": {"magnetic_order": "antiferromagnetic", "kind_of_order_is_decided_in_this_method": true, "net_moment_μB_per_formula_unit": 0.0, "site_moments_μB": {"V": [1.66, -1.66], "Cr": [2.46, -2.46]}, "list_of_orders": [{"order": "the ground state's order (spins opposed in all of the Cr–V pairs at 2.59 Å, all of the V–V pairs at 2.64 Å, none of the Cr–Cr pairs at 2.81 Å, all at 3.02 Å and none of the Cr–V pairs at 3.19 Å)", "energy_meV_per_magnetic_atom": -114}, {"order": "Cr opposed to V (spins opposed in all of the Cr–V pairs at 2.59 Å, none of the V–V pairs at 2.64 Å, none of the Cr–Cr pairs at 2.81 Å, none at 3.02 Å and all of the Cr–V pairs at 3.19 Å) (1.3 μB on V)", "energy_meV_per_magnetic_atom": 0}, {"order": "spins opposed in all of the Cr–V pairs at 2.59 Å, none of the V–V pairs at 2.64 Å, none of the Cr–Cr pairs at 2.81 Å, all at 3.02 Å and all of the Cr–V pairs at 3.19 Å (1.1 μB on V)", "energy_meV_per_magnetic_atom": 11.7}]}, "ground_state": {"method": "r²SCAN", "program": "dft", "energy_above_hull_meV_per_atom": 48}, "notes_on_the_results": {"notes": ["By their coarse meshes of k-points, the list's energies can be several meV off.", "Another structure of this formula, one from OQMD in space group I4mm, lies 24 meV per atom below the crystal.", "Spins are opposed in all of the Cr–V pairs at 2.59 Å and in all of the V–V pairs at 2.64 Å.", "This is the lowest state found from 36 collinear starts. The list's distances and energies, per V or Cr atom, are from rougher runs with fewer k-points, on one structure close to the final one. With the two compared states relaxed and with the full k-points, this state lies 87 meV per V or Cr atom below the state that parallel spins led to. Some spins of a parallel start turned over by themselves, so there is no relaxed parallel state to compare with. The list leaves out further states, from +100 up. In the list, the states at 0 and +11.7 are metals.", "Calculated moments can open a gap as narrow as this crystal's in one that is really a metal, as r²SCAN's do in TaSe₂, though a real gap may also be wider."]}}